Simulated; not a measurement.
{"formula": "SrLa2SbN", "space_group": "P4/mmm", "property": "orbital make-up of the electronic states", "method": {"name": "r²SCAN+rVV10, with Löwdin's projections of the states", "program": "our DFT code", "known_error": "In our tests on 61 crystals, our DFT code and VASP agreed within 0.05 eV on a centre and 1 point on a share nine times in ten, but another choice of orbitals often changes a share by 10 to 60% of itself, and typically moves a centre by 0.1 eV, or by 0.3 for an early metal's d and 0.7 for a metal's p."}, "notes": ["Our DFT code projects the states on free atoms' orbitals, made orthogonal by Löwdin's method, and our own script averages over energy, so counts and shares are approximate.", "A shell's centre is the mean energy of the middle 80% of its filled states, over all its element's atoms, and its marks are the means around their 10% and 90% points. Its count includes its share of the bonds, so a formally empty shell has one too.", "What a shell has below the lowest energy that is counted, as in the 2s bands of N, O and F, is left out, so its count can be short.", "Energies are from the Fermi level, and states are counted down to −12 eV, or −17 for Sb 5s. A shell may have gaps between its marks, so its centre is a mean and needn't be a level. Weight in a distant band can pull a mark far out, and the centre too.", "Densities of states are of both spins, and are converged to about 5%, except beside narrow peaks and in dips. Those at the Fermi level are averaged over about 0.1 eV, so beside a steep edge they take in its tail.", "The rest of the states lies in shells that aren't named, such as most elements' outer s, or in no orbital, as between the atoms. Most metals' empty p shells aren't projected on, so their neighbours' counts and shares take in part of that weight.", "The empty d shell of Sr is projected on for the shares, and not for the counts.", "The d shells of Sr and La are wide enough to take in part of the neighbours' states, so their weight in the filled states and at the Fermi level can be too high.", "The f shell of La is empty in the free atom, so its count is mixed in from other states, and its weight in the filled states and at the Fermi level depends much on the projection.", "These states are calculated without spin–orbit coupling, which would split Sb 5p."], "values": {"filled_shells": {"La 5d": {"electrons_per_atom": 2.1, "centre_eV": -2.32, "lower_mark_eV": -5.0, "upper_mark_eV": -0.2}, "La 4f": {"electrons_per_atom": 0.2, "centre_eV": -2.21, "lower_mark_eV": -3.8, "upper_mark_eV": -0.2}, "Sb 5s": {"electrons_per_atom": 1.6, "centre_eV": -9.75, "lower_mark_eV": -9.9, "upper_mark_eV": -9.7}, "Sb 5p": {"electrons_per_atom": 4.0, "centre_eV": -3.03, "lower_mark_eV": -3.8, "upper_mark_eV": -2.5}, "N 2p": {"electrons_per_atom": 4.1, "centre_eV": -3.25, "lower_mark_eV": -4.3, "upper_mark_eV": -2.2}}, "states_at_the_fermi_level_per_eV_per_atom": 0.62, "mean_states_per_eV_per_atom_in_ranges_from_the_fermi_level": {"−1.5 to 0 eV": 0.27, "−0.3 to 0 eV": 0.58, "0 to 0.3 eV": 0.67, "0 to 1.5 eV": 1.08}, "shares_at_the_fermi_level_percent": {"La 5d": 65, "Sr 4d": 17, "La 4f": 8, "Sb 5p": 3, "N 2p": 2, "the rest": 5}, "states_at_the_fermi_level_per_eV_per_atom_of_its_element": {"Sr 4d": 0.52, "La 5d": 1.0, "La 4f": 0.13, "Sb 5s": 0.012, "Sb 5p": 0.1, "N 2p": 0.05}}, "structure": {"cell": {"a": 5.035, "c": 5.186}, "sites": [["Sr", "1a", 0, 0, 0], ["La", "2e", 0, 0.5, 0.5], ["Sb", "1c", 0.5, 0.5, 0], ["N", "1b", 0, 0, 0.5]], "relaxed_in": "r²SCAN+rVV10", "starting_structure": "a calculated one from the Alexandria database"}, "ground_state": {"method": "r²SCAN+rVV10", "program": "our DFT code", "energy_above_hull_meV_per_atom": 104, "magnetic_order": "none"}, "notes_on_the_results": {"notes": ["Within 1.5 eV of the Fermi level the density of states, per eV and atom and averaged over about 0.1 eV, is highest (1.51) at +1.45 eV. Within 1.5 eV of the Fermi level it is lowest (0.017) at the lower end of that range."]}, "run_times": {"this_property": ["Our DFT code, r²SCAN+rVV10 single point with density of states, 2 runs (5 atoms, 7×7×7 k-mesh, 13×13×13 k-mesh for the density of states): 17 to 19 s each on 4 vCPUs (AMD EPYC).", "Of these, the runs added for the analysis of the shells (methods run: r²SCAN+rVV10) used 68 vCPU-seconds.", "Of these, the runs added for the analysis of the Fermi level (methods run: r²SCAN+rVV10) used 76 vCPU-seconds.", "A calculation may also rest on runs that weren't added for it."]}}